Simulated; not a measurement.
{"formula": "Am2TiO4", "space_group": "I4/mmm", "property": "band gap", "method": {"name": "HSE06, without phonons or spin–orbit coupling", "program": "our DFT code", "known_error": "We have no test on such magnets, and in our tests on four magnetic dioxides of actinides HSE06 missed the measured gap by 0.3 eV on average."}, "notes": ["The least direct gap is taken within one spin.", "With americium this gap may depend on the code: in our one test, of its diiodide, VASP's was 0.4 eV narrower than our DFT code's.", "HSE06 can hold up moments and open a false gap in a compound that is really a metal, as many with one d electron or a mixed valence are.", "HSE06 with spin–orbit coupling isn't set up here for magnets.", "Spin–orbit coupling, which is left out, splits a partly filled f shell, and may change this gap markedly.", "The remaining notes are on the crystal's structure and ground state.", "Rough estimates, from structures that learned potentials relaxed, put some other structures of this formula higher, and DFT didn't calculate them.", "Nearly all the compounds of Am from which the hull is built are copies of like elements' compounds, so a missing competing phase is likelier than usual.", "A partly filled 5f shell has several states in r²SCAN, and a calculation can end in one that is up to 0.1 eV per atom above the lowest, with another gap and another ranking of the magnetic orders. In our tests against measurement, r²SCAN bound trivalent americium too weakly, by about 0.8 eV for each Am atom, and tetravalent by 0.4. So it can make americium divalent where it really isn't.", "The ground state's moments on americium are the spins alone, without the orbital moments that spin–orbit coupling brings. In trivalent americium, the usual kind, the orbital moment cancels the spin, so americium may really have no moment.", "r²SCAN puts the filled 5f levels of americium too high and the empty ones too low, which can close a gap, and then makes its magnetic order unreliable.", "r²SCAN+U can choose the wrong magnetic order, or give one to a crystal that really has none."], "caution": "The crystal's structure or ground state is in some doubt; see the notes after the results.", "structure": {"cell": {"a": 3.906, "c": 12.349}, "sites": [["Am", "4e", 0, 0, 0.3552], ["Ti", "2a", 0, 0, 0], ["O", "4c", 0, 0.5, 0], ["O", "4e", 0, 0, 0.1636]], "relaxed_in": "r²SCAN+U (U = 1.4 eV on Ti)", "starting_structure": "a guess, made by putting other elements into another crystal's structure, with its cell estimated from like compounds, by learned potentials and a fit to DFT's volumes"}, "values": {"band_gap_eV": 0.21, "gap_type": "between opposite spins", "valence_top_at": "Γ", "conduction_bottom_at": "Γ", "least_direct_gap_eV": 0.23, "least_direct_gap_at": "Γ", "band_gap_with_spin_orbit_eV": null, "sizes_of_the_largest_moments_within_atomic_spheres_μB": {"Am": 6.0, "Ti": 0.21}}, "ground_state": {"method": "r²SCAN+U", "program": "our DFT code", "energy_above_hull_meV_per_atom": 3, "band_gap_eV": 0.0, "band_gap_with_spin_orbit_eV": 0.0, "magnetic_order": "ferromagnetic", "kind_of_order_is_decided_in_this_method": false}, "notes_on_the_results": {"notes": ["The valence top is in the majority spin, and the conduction bottom in the other.", "The remaining notes are on the crystal's structure and ground state.", "The magnetic order is undecided, since the lowest states are too close to rank with confidence.", "The crystal comes out as a metal with its U, which suits insulators: a U favours moments, and an order of charges or orbitals that would open a gap can be missed.", "Spin–orbit coupling takes the ground state's density of states at the Fermi level from 0.23 to 0.00 per eV per atom."]}, "run_times": {"this_property": ["Our DFT code, HSE06 single point with band energies, 4 runs (7 atoms, 147 k-points, spin-polarised): from 1.8 min (bands at 3 k-points) to 6.1 min (bands at 13 k-points) on 16 vCPUs (Intel Xeon), summing to 14 min.", "Our DFT code, PBEsol+U single point, 2 runs (7 atoms, 32 k-points, spin-polarised): 6 s each on 4 vCPUs (Intel Xeon).", "Our DFT code, PBEsol+U search for the lowest filling of the orbitals (7 atoms, 32 k-points, spin-polarised, light settings): 20 s on 4 vCPUs (Intel Xeon).", "Together these used 3.9 vCPU-hours."]}}